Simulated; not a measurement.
{"formula": "MnFeCo4Ga2", "space_group": "R-3m", "property": "magnetic moments under pressure", "method": {"name": "r²SCAN, from cells of slightly less and more volume with the shape and atoms relaxed, at 0 K", "program": "dft", "known_error": "In our tests of r²SCAN on three strongly magnetic metals, the net moment's fall with pressure was within 12% of the measured one in two of them, but three times too small in YFe₂, and in 29 crystals whose d ln m/d ln V was 1 or more, another meta-GGA found no magnetic order in half, and typically differed by a factor of two in the rest."}, "notes": ["The remaining notes are on the crystal's structure and ground state.", "r²SCAN can give a metal moments that are too large, or that the real one lacks, and can choose the wrong order."], "structure": {"cell": {"a": 4.015, "c": 19.667}, "sites": [["Mn", "3a", 0, 0, 0], ["Fe", "3b", 0, 0, 0.5], ["Co", "6c", 0, 0, 0.1264], ["Co", "6c", 0, 0, 0.3764], ["Ga", "6c", 0, 0, 0.2514]], "relaxed_in": "r²SCAN", "starting_structure": "a guess, made by putting other elements into another crystal's structure, and relaxing or resizing it with learned potentials"}, "values": {"log_moment_slope_with_log_volume": 1.06, "hydrostatic_bulk_modulus_GPa": 186}, "ground_state": {"method": "r²SCAN", "program": "dft", "energy_above_hull_meV_per_atom": 0, "magnetic_order": "ferromagnetic"}, "notes_on_the_results": {"notes": ["With 2% less and more volume (steps of 0.02 in ln V), and the shape and atoms relaxed, in the same magnetic order, the pressure changes by +3.95 and −3.50 GPa, which is a bulk modulus of 186 GPa. Each 1% of volume changes a by 0.33% and c by 0.34%.", "The integral of the spin density's size, which is 1.48 μB per atom, changes by −1.96% when squeezed and by +2.28% when stretched, so d ln m/d ln V is 1.06. The net moment changes by −0.179 and +0.221 μB per formula unit."]}, "run_times": {"this_property": ["r²SCAN relaxation in a fixed cell, 5 runs (8 atoms, 864 k-points, spin-polarised): from 14 s to 20 s (both of those: 3 steps) on 16 vCPUs (AMD EPYC), summing to 85 s."]}}